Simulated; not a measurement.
{"formula": "SrGeN", "space_group": "P4/nmm", "property": "relaxed structure and formation energy", "method": {"name": "r²SCAN", "program": "dft", "known_error": "On compounds other than oxides and halides in our tests, it missed measured formation enthalpies by 0.06 eV per atom and volumes by 1.6% on average. Its competing phases and elements may have used any of our builds. Put on one zero, their energies agreed within 0.13 meV per atom in nine of ten, but about one magnetic run in fifty ended in another state."}, "notes": ["A learned potential took the relaxation's first steps, and DFT finished it. No distortion of lower symmetry was looked for, except any that an order of spins or orbitals brings, so the crystal may be unstable against one.", "The hull is built from a list of measured and predicted phases of these elements, in the same method. Most of those were relaxed by a learned potential and then loosely by DFT, which in a few left the potential's cell as it was.", "The states at the Fermi level are averaged over about 0.1 eV.", "The formation energy is relative to fcc Sr (ferromagnetic in r²SCAN, unlike the real metal; the moments lower that metal by about 8 meV per Sr atom), diamond Ge and N₂ molecules.", "Our list of phases has no other structure of this formula, so none was compared."], "structure": {"origin_choice": 2, "cell": {"a": 3.874, "c": 7.436}, "sites": [["Sr", "2c", 0.25, 0.25, 0.1643], ["Ge", "2c", 0.25, 0.25, 0.5737], ["N", "2c", 0.25, 0.25, 0.8185]], "relaxed_in": "r²SCAN", "before_relaxation": {"source": "a calculated one, made by putting other elements into a structure from the Materials Project or the Crystallography Open Database and relaxing it with the learned potential PET-OMat", "space_group": "P4/nmm", "origin_choice": 2, "cell": {"a": 3.889, "c": 7.517}, "sites": [["Sr", "2c", 0.25, 0.25, 0.1636], ["Ge", "2c", 0.25, 0.25, 0.5738], ["N", "2c", 0.25, 0.25, 0.8189]]}}, "values": {"formation_energy_eV_per_atom": -0.681, "energy_above_hull_meV_per_atom": 56, "cohesive_energy_eV_per_atom": 4.17, "band_gap_eV": 0.0, "states_at_fermi_level_per_eV_per_atom": 0.2, "unenhanced_sommerfeld_coefficient_mJ_per_K2_per_mol_of_atoms": 0.48, "density_g_per_cm3": 5.19, "volume_Å3_per_atom": 18.6, "magnetic_order": "none", "dimensions_of_bonding": 3, "is_polar": false, "nearest_neighbours_Å": {"Ge–N": 1.82, "Sr–N": 2.57}, "neighbours": {"Sr": "5 N (1 at 2.57 and 4 at 2.74 Å) and 5 Ge (1 at 3.04 and 4 at 3.36 Å)", "Ge": "1 N at 1.82 Å, 4 Ge at 2.95 Å and 5 Sr (1 at 3.04 and 4 at 3.36 Å)", "N": "1 Ge at 1.82 Å and 5 Sr (1 at 2.57 and 4 at 2.74 Å) [NGeSr₅ octahedron]"}, "shortest_distances_of_other_pairs_Å": {"Sr–Sr": 3.67}, "lowest_mixture_of_other_formulas": [{"formula": "SrGeN2", "space_group": "C2/c", "share_of_atoms": 0.444, "formation_energy_eV_per_atom": -0.735, "structure_is_from": "Alexandria"}, {"formula": "Sr3Ge2N2", "space_group": "P2_1/m", "share_of_atoms": 0.389, "formation_energy_eV_per_atom": -0.81, "structure_is_from": "the Materials Project"}, {"formula": "SrGe2", "space_group": "P-3m1", "share_of_atoms": 0.167, "formation_energy_eV_per_atom": -0.572, "structure_is_from": "the Materials Project"}], "energy_above_that_mixture_meV_per_atom": 56}, "notes_on_the_results": {"notes": ["Through its 5 N, Sr shares edges with 8 Sr, and corners with 4 Sr (Sr–N–Sr 175°). That count leaves out Ge.", "The relaxed crystal is itself among the listed phases, one from Alexandria.", "No moments survive from a start with parallel spins."]}, "run_times": {"relaxation_and_ground_state": ["r²SCAN single point, 4 runs (6 atoms): from 4 s (294 k-points, spin-polarised, light settings) to 7 s (810 k-points) on 4 vCPUs, summing to 20 s.", "r²SCAN relaxation (6 atoms, 384 k-points, 6 steps): 3 s on one H100 GPU.", "r²SCAN single point with band energies (6 atoms, 384 k-points, bands at 175 k-points): 5 s on 16 vCPUs (AMD EPYC).", "Together these used 2.7 vCPU-minutes and 3 s of an H100."]}}